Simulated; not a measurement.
{"formula": "Ca2ZrPt4Ge3", "space_group": "P-4m2", "property": "orbital make-up of the electronic states", "method": {"name": "r²SCAN, with Löwdin's projections of the states", "program": "our DFT code", "known_error": "In our tests on 61 crystals, our DFT code and VASP agreed within 0.05 eV on a centre and 1 point on a share nine times in ten, but another choice of orbitals often changes a share by 10 to 60% of itself, and typically moves a centre by 0.1 eV, or by 0.3 for an early metal's d and 0.7 for a metal's p."}, "notes": ["Our DFT code projects the states on free atoms' orbitals, made orthogonal by Löwdin's method, and our own script averages over energy, so counts and shares are approximate.", "A shell's centre is the mean energy of the middle 80% of its filled states, over all its element's atoms, and its marks are the means around their 10% and 90% points. Its count includes its share of the bonds, so a formally empty shell has one too.", "Energies are from the Fermi level, and states are counted down to −12 eV, or −17 for Zr 4d, Ge 4s and Ge 4p. A shell may have gaps between its marks, so its centre is a mean and needn't be a level. Weight in a distant band can pull a mark far out, and the centre too.", "Densities of states are of both spins, and are converged to about 5%, except beside narrow peaks and in dips. Those at the Fermi level are averaged over about 0.1 eV, so beside a steep edge they take in its tail.", "The rest of the states lies in shells that aren't named, such as most elements' outer s, or in no orbital, as between the atoms. Most metals' empty p shells aren't projected on, so their neighbours' counts and shares take in part of that weight.", "The empty d shell of Ca is projected on for the shares, and not for the counts.", "The d shell of Ca is wide enough to take in part of the neighbours' states, so its weight at the Fermi level can be too high.", "These states are calculated without spin–orbit coupling, which would split Pt 5d."], "values": {"filled_shells": {"Zr 4d": {"electrons_per_atom": 3.1, "centre_eV": -2.89, "lower_mark_eV": -6.1, "upper_mark_eV": -0.3}, "Pt 5d": {"electrons_per_atom": 9.0, "centre_eV": -3.98, "lower_mark_eV": -5.7, "upper_mark_eV": -2.2}, "Ge 4s": {"electrons_per_atom": 1.5, "centre_eV": -9.34, "lower_mark_eV": -10.8, "upper_mark_eV": -3.0}, "Ge 4p": {"electrons_per_atom": 3.2, "centre_eV": -3.76, "lower_mark_eV": -6.3, "upper_mark_eV": -0.6}}, "states_at_the_fermi_level_per_eV_per_atom": 0.52, "mean_states_per_eV_per_atom_in_ranges_from_the_fermi_level": {"−1.5 to 0 eV": 0.44, "−0.3 to 0 eV": 0.49, "0 to 0.3 eV": 0.54, "0 to 1.5 eV": 0.45}, "shares_at_the_fermi_level_percent": {"Pt 5d": 33, "Ge 4p": 25, "Zr 4d": 15, "Ca 3d": 11, "Ge 4s": 3, "the rest": 14}, "states_at_the_fermi_level_per_eV_per_atom_of_its_element": {"Ca 3d": 0.28, "Zr 4d": 0.77, "Pt 5d": 0.43, "Ge 4s": 0.045, "Ge 4p": 0.43}}, "structure": {"cell": {"a": 4.129, "c": 11.288}, "sites": [["Ca", "2g", 0, 0.5, 0.2671], ["Zr", "1a", 0, 0, 0], ["Pt", "1c", 0.5, 0.5, 0.5], ["Pt", "1d", 0, 0, 0.5], ["Pt", "2g", 0, 0.5, 0.849], ["Ge", "1b", 0.5, 0.5, 0], ["Ge", "2g", 0, 0.5, 0.6324]], "relaxed_in": "r²SCAN", "starting_structure": "a calculated one from the Alexandria database"}, "ground_state": {"method": "r²SCAN", "program": "our DFT code", "energy_above_hull_meV_per_atom": 83, "magnetic_order": "none"}, "notes_on_the_results": {"notes": ["Within 1.5 eV of the Fermi level the density of states, per eV and atom and averaged over about 0.1 eV, is highest (0.56) at −0.75 eV. Within 1.5 eV of the Fermi level it is lowest (0.27) at the lower end of that range."]}, "run_times": {"this_property": ["Our DFT code, r²SCAN single point with density of states, 2 runs (10 atoms, 324 k-points, 1,536-point k-mesh for the density of states): 23 to 55 s each on 16 vCPUs.", "Of these, the runs added for the analysis of the shells (methods run: r²SCAN) used 6.1 vCPU-minutes.", "Of these, the runs added for the analysis of the Fermi level (methods run: r²SCAN) used 15 vCPU-minutes.", "A calculation may also rest on runs that weren't added for it."]}}